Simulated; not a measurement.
{"material": "HfNi₂Si₂ on SiGe(001)", "family": "metallic compounds on silicon and germanium", "design": {"semiconductor": "SiGe", "face": "(001)", "contact": "HfNi2Si2"}, "name": "HfNi₂Si₂ on SiGe(001)", "semiconductor": "SiGe", "semiconductor_face": "(001)", "contact": "HfNi2Si2", "contact_structure": "relaxed from COD 1539240", "contact_space_group": "I4/mmm", "spin": "none, so any magnetic order is left out", "terminating_element": null, "segregated_element": null, "method": "Periodic cells of alternating semiconductor and contact, each with two interfaces and its own orientation of the contact, which takes the strain. The learned potential PET-MAD chose each cell's endings and arrangement. Our DFT code then relaxed all but the semiconductor's middle in r²SCAN (PAW, 480 eV). A barrier joins r²SCAN's Fermi level to the bulk's HSE06 band edges through the electrostatic potential in that middle, with spin–orbit coupling in the valence edge. It and the interface energy are means of the cell's two interfaces. The interface energy is against the bulk semiconductor and the strained contact, whose strain energy is the learned potential's, at the chemical potentials given, which are in the middle of any range that is left free, and against the pure element for any added atoms. That with no reservoir has each cell at the potentials that favour it least, of those that the two crystals allow. A relaxation has settled once its forces are under 0.12 eV/Å and the next step promises under 0.03 eV, or once they are under 0.35 eV/Å and two steps have gained under 0.03 eV.", "check_against_measurements": {"summary": "This method failed its comparison with measurements on such contacts. Against published barriers of 12 compound contacts on Si and Ge, half of them sputtered nitrides and most with one reading, it was 0.30 eV off (root mean square). The difference between two contacts was 0.36 eV off, which is worse than the 0.26 eV of predicting none, and had the right sign in only 7 of 18 pairs that differ by 0.2 eV or more. Three of the nitrides, including the worst miss, had an amorphous layer at the interface, which the calculation lacks, but it fails without them too. SiGe and interface energies are unchecked. So these values are this method's, and aren't known to be a real contact's.", "properties": {}}, "notes": ["every interface is clean and at 0 K; the search lets the outer 3 to 4 Å of each crystal mix, which for a reactive metal can take up most or all of the contact, as that may be only 11 Å thick", "the search is short and can miss the lowest arrangement, and the barriers have no image lowering or band bending", "the k-mesh is shifted to leave out the zone's centre, so states at a band's very edge aren't sampled; a negative barrier means that the Fermi level lies in the band, and its size is rough", "VASP supplied the band edges' small steps from the k-mesh to the true extrema, and the spin–orbit shift", "SiGe is an ordered crystal, which stands for the alloy with equal parts"], "electron_barrier_eV": 0.73, "hole_barrier_eV": 0.31, "hse06_band_gap_eV": 1.03, "interface_energy_J_per_m2": 1.24, "interface_energy_with_no_reservoir_J_per_m2": 1.8, "values_are": "means over the cells", "cells_without_a_result": 0, "barrier_standard_error_eV": 0.07, "barrier_standard_error_is": "from the 0.14 eV by which such a contact's cells usually scatter", "chemical_potentials_against_the_elements_eV": {"Si": 0.01, "Ge": 0.01, "Hf": -1.96, "Ni": -0.97}, "cells": [{"contact_face": "(001)", "contact_strains_percent": [5.3, 5.3], "area_angstrom2": 61.5, "formula": "Ge36Hf8Ni24Si64", "electron_barrier_eV": 0.71, "hole_barrier_eV": 0.32, "interface_energy_J_per_m2": 0.91, "k_mesh": [4, 4, 1], "largest_force_eV_per_angstrom": 0.024, "relaxation_settled": true, "thickest_mixed_layer_angstrom": 0.0, "contact_atoms": 56, "contact_atoms_over_3.6_angstrom_from_the_semiconductors": 40, "structure_from_the_learned_potential": {"lattice_angstrom": [[7.841, 0.0, 0.0], [0.0, 7.841, 0.0], [-1.957, -1.991, 39.081]], "species": ["Si", "Si", "Si", "Si", "Ni", "Ni", "Ni", "Ni", "Ni", "Ni", "Ni", "Ni", "Si", "Si", "Si", "Si", "Si", "Si", "Si", "Si", "Ge", "Ge", "Ge", "Ge", "Si", "Si", "Si", "Si", "Ge", "Ge", "Ge", "Ge", "Si", "Si", "Si", "Si", "Ge", "Ge", "Ge", "Ge", "Si", "Si", "Si", "Si", "Ge", "Ge", "Ge", "Ge", "Si", "Si", "Si", "Si", "Ge", "Ge", "Ge", "Ge", "Si", "Si", "Si", "Si", "Ge", "Ge", "Ge", "Ge", "Si", "Si", "Si", "Si", "Ge", "Ge", "Ge", "Ge", "Si", "Si", "Si", "Si", "Ge", "Ge", "Ge", "Ge", "Si", "Si", "Si", "Si", "Ge", "Ge", "Ge", "Ge", "Si", "Si", "Si", "Si", "Si", "Si", "Si", "Si", "Ni", "Ni", "Ni", "Ni", "Ni", "Ni", "Ni", "Ni", "Si", "Si", "Si", "Si", "Hf", "Hf", "Hf", "Hf", "Si", "Si", "Si", "Si", "Ni", "Ni", "Ni", "Ni", "Ni", "Ni", "Ni", "Ni", "Si", "Si", "Si", "Si", "Hf", "Hf", "Hf", "Hf"], "cartesian_positions_angstrom": [[7.84, 5.9, -15.42], [3.92, 5.9, -15.42], [3.92, 1.98, -15.42], [7.841, 1.979, -15.42], [1.96, 5.897, -14.39], [5.881, 1.982, -14.39], [1.96, 1.976, -14.39], [5.881, 5.902, -14.39], [3.921, 3.941, -14.28], [7.842, 3.94, -14.28], [7.842, 0.02, -14.28], [3.922, 0.021, -14.28], [1.961, 3.938, -13.156], [5.881, 3.942, -13.156], [1.961, 7.858, -13.156], [5.881, 0.022, -13.156], [3.922, 3.927, -11.809], [7.842, 7.848, -11.809], [3.922, 7.847, -11.809], [7.842, 3.927, -11.809], [3.922, 1.966, -10.42], [7.843, 5.886, -10.42], [3.922, 5.886, -10.42], [7.843, 1.966, -10.42], [1.961, 1.966, -9.033], [1.961, 5.887, -9.032], [5.882, 5.887, -9.032], [5.882, 1.966, -9.033], [1.961, 7.846, -7.637], [1.961, 3.925, -7.637], [5.881, 3.925, -7.638], [5.881, 7.845, -7.638], [3.921, 3.922, -6.244], [3.921, 0.002, -6.244], [-0.0, 3.922, -6.245], [-0.0, 0.002, -6.245], [3.921, 5.881, -4.852], [3.921, 1.96, -4.852], [0.0, 5.881, -4.852], [0.0, 1.96, -4.852], [5.881, 1.96, -3.465], [5.881, 5.881, -3.465], [1.96, 1.96, -3.465], [1.96, 5.881, -3.465], [5.881, 3.921, -2.079], [5.881, 0.0, -2.079], [1.96, 3.921, -2.079], [1.96, 0.0, -2.079], [0.0, 0.0, -0.693], [0.0, 3.921, -0.693], [3.921, 0.0, -0.693], [3.921, 3.921, -0.693], [0.0, 1.96, 0.693], [0.0, 5.881, 0.693], [3.921, 1.96, 0.693], [3.921, 5.881, 0.693], [1.96, 5.881, 2.079], [1.96, 1.96, 2.079], [5.881, 5.881, 2.079], [5.881, 1.96, 2.079], [1.96, 0.0, 3.465], [1.96, 3.921, 3.465], [5.881, 0.0, 3.465], [5.881, 3.921, 3.465], [3.921, 3.921, 4.852], [3.921, 0.0, 4.852], [7.841, 3.921, 4.852], [7.841, 0.0, 4.852], [3.921, 5.88, 6.242], [3.921, 1.959, 6.242], [7.842, 5.88, 6.242], [7.842, 1.959, 6.243], [5.88, 1.956, 7.634], [5.881, 5.876, 7.632], [1.96, 1.956, 7.634], [1.96, 5.876, 7.632], [5.881, 7.835, 9.024], [1.96, 7.835, 9.024], [5.881, 3.915, 9.024], [1.96, 3.915, 9.024], [3.92, 7.834, 10.421], [-0.001, 3.912, 10.422], [-0.001, 7.834, 10.421], [3.92, 3.911, 10.421], [-0.001, 5.871, 11.808], [3.92, 5.871, 11.807], [7.84, 1.951, 11.809], [3.919, 1.951, 11.809], [1.958, 1.951, 13.198], [5.879, 5.872, 13.198], [5.879, 1.951, 13.198], [1.958, 5.872, 13.198], [5.882, 3.91, 14.543], [1.962, 3.91, 14.543], [5.881, 7.83, 14.544], [1.96, 7.831, 14.544], [1.966, 1.95, 15.67], [1.966, 5.87, 15.67], [5.886, 5.87, 15.67], [5.887, 1.949, 15.67], [0.0, 3.911, 15.777], [3.919, 7.832, 15.777], [3.921, 3.912, 15.778], [7.84, 7.832, 15.778], [3.927, 1.951, 16.81], [0.006, 5.871, 16.81], [3.926, 5.872, 16.81], [0.006, 1.951, 16.81], [1.965, 3.909, 17.958], [1.965, 7.829, 17.958], [5.885, 3.909, 17.958], [5.885, 7.829, 17.958], [3.925, 1.948, 19.11], [3.925, 5.869, 19.11], [0.004, 1.948, 19.11], [0.004, 5.868, 19.11], [1.965, 1.951, 20.234], [1.964, 5.872, 20.234], [5.885, 1.951, 20.234], [5.885, 5.872, 20.234], [3.927, 3.909, 20.236], [3.927, 7.83, 20.236], [0.007, 3.909, 20.236], [0.007, 7.83, 20.236], [1.967, 3.911, 21.361], [1.967, 7.832, 21.361], [5.888, 3.911, 21.361], [5.888, 7.832, 21.361], [0.006, 5.868, 22.512], [0.006, 1.948, 22.512], [3.927, 5.869, 22.512], [3.927, 1.948, 22.512]]}, "structure_relaxed_in_r2scan": {"lattice_angstrom": [[7.841, 0.0, 0.0], [0.0, 7.841, 0.0], [-1.956, -1.982, 39.108]], "species": ["Si", "Si", "Si", "Si", "Ni", "Ni", "Ni", "Ni", "Ni", "Ni", "Ni", "Ni", "Si", "Si", "Si", "Si", "Si", "Si", "Si", "Si", "Ge", "Ge", "Ge", "Ge", "Si", "Si", "Si", "Si", "Ge", "Ge", "Ge", "Ge", "Si", "Si", "Si", "Si", "Ge", "Ge", "Ge", "Ge", "Si", "Si", "Si", "Si", "Ge", "Ge", "Ge", "Ge", "Si", "Si", "Si", "Si", "Ge", "Ge", "Ge", "Ge", "Si", "Si", "Si", "Si", "Ge", "Ge", "Ge", "Ge", "Si", "Si", "Si", "Si", "Ge", "Ge", "Ge", "Ge", "Si", "Si", "Si", "Si", "Ge", "Ge", "Ge", "Ge", "Si", "Si", "Si", "Si", "Ge", "Ge", "Ge", "Ge", "Si", "Si", "Si", "Si", "Si", "Si", "Si", "Si", "Ni", "Ni", "Ni", "Ni", "Ni", "Ni", "Ni", "Ni", "Si", "Si", "Si", "Si", "Hf", "Hf", "Hf", "Hf", "Si", "Si", "Si", "Si", "Ni", "Ni", "Ni", "Ni", "Ni", "Ni", "Ni", "Ni", "Si", "Si", "Si", "Si", "Hf", "Hf", "Hf", "Hf"], "cartesian_positions_angstrom": [[7.842, 5.892, -15.427], [3.921, 5.892, -15.427], [3.921, 1.972, -15.427], [7.842, 1.972, -15.427], [1.96, 5.892, -14.377], [5.881, 1.972, -14.377], [1.961, 1.972, -14.377], [5.881, 5.892, -14.377], [3.921, 3.932, -14.278], [7.841, 3.932, -14.278], [7.842, 0.011, -14.278], [3.921, 0.011, -14.278], [1.961, 3.932, -13.16], [5.881, 3.932, -13.16], [1.961, 7.853, -13.16], [5.881, 0.012, -13.16], [3.921, 3.926, -11.808], [7.842, 7.847, -11.808], [3.921, 7.847, -11.808], [7.842, 3.926, -11.808], [3.921, 1.965, -10.426], [7.842, 5.886, -10.426], [3.921, 5.886, -10.427], [7.842, 1.965, -10.426], [1.961, 1.964, -9.032], [1.961, 5.885, -9.032], [5.881, 5.885, -9.032], [5.881, 1.964, -9.032], [1.96, 7.844, -7.639], [1.96, 3.924, -7.639], [5.881, 3.924, -7.639], [5.881, 7.844, -7.639], [3.921, 3.921, -6.246], [3.921, 0.001, -6.246], [0.0, 3.921, -6.246], [0.0, 0.001, -6.246], [3.921, 5.881, -4.852], [3.921, 1.96, -4.852], [0.0, 5.881, -4.852], [0.0, 1.96, -4.852], [5.881, 1.96, -3.465], [5.881, 5.881, -3.465], [1.96, 1.96, -3.465], [1.96, 5.881, -3.465], [5.881, 3.921, -2.079], [5.881, 0.0, -2.079], [1.96, 3.921, -2.079], [1.96, 0.0, -2.079], [0.0, 0.0, -0.693], [0.0, 3.921, -0.693], [3.921, 0.0, -0.693], [3.921, 3.921, -0.693], [0.0, 1.96, 0.693], [0.0, 5.881, 0.693], [3.921, 1.96, 0.693], [3.921, 5.881, 0.693], [1.96, 5.881, 2.079], [1.96, 1.96, 2.079], [5.881, 5.881, 2.079], [5.881, 1.96, 2.079], [1.96, 0.0, 3.465], [1.96, 3.921, 3.465], [5.881, 0.0, 3.465], [5.881, 3.921, 3.465], [3.921, 3.921, 4.852], [3.921, 0.0, 4.852], [7.841, 3.921, 4.852], [7.841, 0.0, 4.852], [3.921, 5.88, 6.244], [3.921, 1.96, 6.244], [7.841, 5.88, 6.244], [7.841, 1.96, 6.244], [5.881, 1.956, 7.636], [5.881, 5.877, 7.636], [1.961, 1.956, 7.636], [1.961, 5.877, 7.636], [5.882, 7.837, 9.028], [1.961, 7.837, 9.028], [5.882, 3.916, 9.028], [1.961, 3.916, 9.028], [3.922, 7.835, 10.42], [0.001, 3.915, 10.42], [0.001, 7.835, 10.42], [3.922, 3.915, 10.42], [0.002, 5.874, 11.813], [3.922, 5.874, 11.813], [7.843, 1.954, 11.813], [3.922, 1.954, 11.813], [1.962, 1.952, 13.193], [5.883, 5.873, 13.193], [5.883, 1.952, 13.193], [1.962, 5.873, 13.193], [5.884, 3.912, 14.544], [1.964, 3.912, 14.544], [5.884, 7.833, 14.544], [1.963, 7.833, 14.544], [1.964, 1.952, 15.661], [1.964, 5.872, 15.661], [5.884, 5.872, 15.661], [5.884, 1.952, 15.661], [0.003, 3.912, 15.759], [3.924, 7.833, 15.759], [3.924, 3.912, 15.76], [7.845, 7.832, 15.76], [3.924, 1.952, 16.81], [0.004, 5.872, 16.81], [3.924, 5.872, 16.81], [0.004, 1.952, 16.81], [1.964, 3.911, 17.939], [1.964, 7.832, 17.939], [5.885, 3.911, 17.939], [5.885, 7.832, 17.939], [3.925, 1.951, 19.115], [3.925, 5.871, 19.115], [0.005, 1.951, 19.115], [0.005, 5.871, 19.115], [1.965, 1.951, 20.244], [1.965, 5.871, 20.244], [5.886, 1.95, 20.244], [5.886, 5.871, 20.244], [3.926, 3.911, 20.244], [3.925, 7.832, 20.245], [0.005, 3.911, 20.245], [0.005, 7.832, 20.244], [1.965, 3.911, 21.375], [1.965, 7.831, 21.375], [5.886, 3.911, 21.375], [5.886, 7.831, 21.375], [0.005, 5.87, 22.55], [0.005, 1.95, 22.55], [3.925, 5.87, 22.55], [3.925, 1.95, 22.55]]}}, {"contact_face": "(112)", "contact_strains_percent": [5.3, 1.1], "area_angstrom2": 61.5, "formula": "Ge32Hf12Ni24Si60", "electron_barrier_eV": 0.73, "hole_barrier_eV": 0.3, "interface_energy_J_per_m2": 1.21, "k_mesh": [4, 4, 1], "largest_force_eV_per_angstrom": 0.044, "relaxation_settled": true, "thickest_mixed_layer_angstrom": 0.0, "contact_atoms": 60, "contact_atoms_over_3.6_angstrom_from_the_semiconductors": 40, "structure_from_the_learned_potential": {"lattice_angstrom": [[7.841, 0.0, 0.0], [0.0, 7.841, 0.0], [-0.795, 3.113, 37.4]], "species": ["Ni", "Ni", "Hf", "Ni", "Ni", "Hf", "Si", "Si", "Si", "Si", "Hf", "Hf", "Ni", "Ni", "Ni", "Ni", "Si", "Si", "Si", "Si", "Si", "Si", "Ge", "Ge", "Ge", "Ge", "Si", "Si", "Si", "Si", "Ge", "Ge", "Ge", "Ge", "Si", "Si", "Si", "Si", "Ge", "Ge", "Ge", "Ge", "Si", "Si", "Si", "Si", "Ge", "Ge", "Ge", "Ge", "Si", "Si", "Si", "Si", "Ge", "Ge", "Ge", "Ge", "Si", "Si", "Si", "Si", "Ge", "Ge", "Ge", "Ge", "Si", "Si", "Si", "Si", "Ge", "Ge", "Ge", "Ge", "Si", "Si", "Si", "Si", "Ge", "Ge", "Ge", "Ge", "Si", "Si", "Si", "Si", "Si", "Si", "Ni", "Ni", "Ni", "Ni", "Hf", "Hf", "Si", "Si", "Si", "Si", "Ni", "Ni", "Hf", "Hf", "Ni", "Ni", "Si", "Si", "Si", "Si", "Hf", "Hf", "Ni", "Ni", "Ni", "Ni", "Si", "Si", "Si", "Si", "Hf", "Hf", "Ni", "Ni", "Ni", "Ni", "Si", "Si", "Si", "Si"], "cartesian_positions_angstrom": [[0.417, 7.514, -16.003], [4.338, 3.593, -16.003], [7.26, 4.551, -16.035], [2.368, 5.517, -15.983], [6.289, 1.596, -15.983], [3.339, 0.631, -16.035], [2.087, 3.327, -15.505], [6.008, 7.247, -15.505], [5.615, 2.861, -14.209], [1.695, 6.782, -14.209], [4.342, 5.592, -13.846], [0.421, 1.672, -13.846], [3.4, 2.724, -13.83], [7.321, 6.644, -13.83], [1.466, 4.535, -13.665], [5.387, 0.613, -13.665], [6.975, 4.497, -13.277], [3.055, 0.577, -13.277], [6.998, 7.791, -11.911], [3.077, 3.871, -11.911], [0.643, 3.99, -11.536], [4.563, 0.07, -11.536], [3.933, 5.808, -10.523], [0.013, 1.887, -10.523], [7.797, 5.978, -10.353], [3.876, 2.058, -10.353], [1.978, 5.974, -9.06], [5.899, 2.054, -9.061], [5.839, 5.789, -9.016], [1.919, 1.868, -9.016], [1.946, 3.928, -7.712], [5.866, 7.85, -7.713], [1.981, 7.832, -7.562], [5.901, 3.911, -7.562], [3.889, 3.915, -6.256], [3.959, 0.007, -6.236], [0.038, 3.928, -6.236], [-0.032, -0.006, -6.256], [3.921, 5.881, -4.852], [3.921, 1.96, -4.852], [0.0, 5.881, -4.852], [0.0, 1.96, -4.852], [5.881, 1.96, -3.465], [5.881, 5.881, -3.465], [1.96, 1.96, -3.465], [1.96, 5.881, -3.465], [5.881, 3.921, -2.079], [5.881, 0.0, -2.079], [1.96, 3.921, -2.079], [1.96, 0.0, -2.079], [0.0, 0.0, -0.693], [0.0, 3.921, -0.693], [3.921, 0.0, -0.693], [3.921, 3.921, -0.693], [0.0, 1.96, 0.693], [0.0, 5.881, 0.693], [3.921, 1.96, 0.693], [3.921, 5.881, 0.693], [1.96, 5.881, 2.079], [1.96, 1.96, 2.079], [5.881, 5.881, 2.079], [5.881, 1.96, 2.079], [1.96, 0.0, 3.465], [1.96, 3.921, 3.465], [5.881, 0.0, 3.465], [5.881, 3.921, 3.465], [3.921, 3.921, 4.852], [3.921, 0.0, 4.852], [7.841, 3.921, 4.852], [7.841, 0.0, 4.852], [3.916, 5.894, 6.295], [3.936, 1.947, 6.195], [7.857, 5.868, 6.195], [7.837, 1.974, 6.295], [2.043, 2.003, 7.623], [5.964, 5.924, 7.623], [1.887, 5.864, 7.669], [5.808, 1.943, 7.669], [5.786, 3.966, 8.96], [1.865, 0.045, 8.96], [5.958, 7.828, 9.134], [2.038, 3.908, 9.134], [3.853, 7.205, 10.144], [7.774, 3.285, 10.144], [0.054, 0.847, 10.523], [3.975, 4.767, 10.523], [7.277, 4.791, 11.885], [3.356, 0.87, 11.885], [3.317, 6.38, 12.273], [7.237, 2.46, 12.274], [5.132, 4.445, 12.44], [1.21, 0.526, 12.44], [6.183, 7.415, 12.455], [2.262, 3.495, 12.455], [4.988, 2.228, 12.822], [1.069, 6.15, 12.822], [4.524, 5.757, 14.115], [0.603, 1.837, 14.115], [6.256, 1.555, 14.593], [2.336, 5.476, 14.593], [7.217, 4.502, 14.644], [3.296, 0.582, 14.645], [4.26, 3.508, 14.616], [0.34, 7.429, 14.616], [5.989, 7.199, 15.192], [2.069, 3.279, 15.192], [1.674, 6.784, 16.325], [5.595, 2.863, 16.325], [4.356, 5.55, 16.884], [0.435, 1.629, 16.884], [1.403, 4.6, 16.891], [5.324, 0.679, 16.891], [7.326, 6.521, 16.883], [3.405, 2.601, 16.883], [3.124, 0.398, 17.418], [7.045, 4.318, 17.418], [6.648, 7.842, 18.592], [2.727, 3.921, 18.592], [1.496, 6.608, 19.124], [5.416, 2.687, 19.124], [6.368, 5.642, 19.12], [2.448, 1.721, 19.12], [4.446, 7.56, 19.128], [0.525, 3.64, 19.128], [0.262, 1.45, 19.685], [4.183, 5.37, 19.685], [3.77, 1.054, 20.819], [7.69, 4.975, 20.819]]}, "structure_relaxed_in_r2scan": {"lattice_angstrom": [[7.841, 0.0, 0.0], [0.0, 7.841, 0.0], [-0.838, 3.078, 37.41]], "species": ["Ni", "Ni", "Hf", "Ni", "Ni", "Hf", "Si", "Si", "Si", "Si", "Hf", "Hf", "Ni", "Ni", "Ni", "Ni", "Si", "Si", "Si", "Si", "Si", "Si", "Ge", "Ge", "Ge", "Ge", "Si", "Si", "Si", "Si", "Ge", "Ge", "Ge", "Ge", "Si", "Si", "Si", "Si", "Ge", "Ge", "Ge", "Ge", "Si", "Si", "Si", "Si", "Ge", "Ge", "Ge", "Ge", "Si", "Si", "Si", "Si", "Ge", "Ge", "Ge", "Ge", "Si", "Si", "Si", "Si", "Ge", "Ge", "Ge", "Ge", "Si", "Si", "Si", "Si", "Ge", "Ge", "Ge", "Ge", "Si", "Si", "Si", "Si", "Ge", "Ge", "Ge", "Ge", "Si", "Si", "Si", "Si", "Si", "Si", "Ni", "Ni", "Ni", "Ni", "Hf", "Hf", "Si", "Si", "Si", "Si", "Ni", "Ni", "Hf", "Hf", "Ni", "Ni", "Si", "Si", "Si", "Si", "Hf", "Hf", "Ni", "Ni", "Ni", "Ni", "Si", "Si", "Si", "Si", "Hf", "Hf", "Ni", "Ni", "Ni", "Ni", "Si", "Si", "Si", "Si"], "cartesian_positions_angstrom": [[0.431, 7.526, -16.0], [4.352, 3.605, -16.0], [7.29, 4.573, -16.038], [2.4, 5.517, -15.983], [6.321, 1.596, -15.983], [3.37, 0.652, -16.038], [2.108, 3.33, -15.488], [6.029, 7.251, -15.488], [5.62, 2.862, -14.208], [1.699, 6.783, -14.208], [4.341, 5.588, -13.836], [0.42, 1.668, -13.836], [3.408, 2.711, -13.808], [7.329, 6.632, -13.808], [1.47, 4.534, -13.657], [5.391, 0.613, -13.657], [6.999, 4.47, -13.293], [3.079, 0.55, -13.293], [6.986, 7.796, -11.898], [3.065, 3.876, -11.898], [0.641, 3.967, -11.525], [4.561, 0.046, -11.525], [3.928, 5.782, -10.51], [0.007, 1.861, -10.51], [7.779, 5.978, -10.366], [3.858, 2.058, -10.366], [1.965, 5.98, -9.064], [5.885, 2.059, -9.064], [5.835, 5.782, -9.008], [1.915, 1.861, -9.008], [1.933, 3.93, -7.727], [5.854, 7.851, -7.726], [1.977, 7.828, -7.559], [5.897, 3.908, -7.559], [3.883, 3.913, -6.262], [3.954, 0.008, -6.235], [0.034, 3.928, -6.235], [-0.037, -0.008, -6.262], [3.921, 5.881, -4.852], [3.921, 1.96, -4.852], [0.0, 5.881, -4.852], [0.0, 1.96, -4.852], [5.881, 1.96, -3.465], [5.881, 5.881, -3.465], [1.96, 1.96, -3.465], [1.96, 5.881, -3.465], [5.881, 3.921, -2.079], [5.881, 0.0, -2.079], [1.96, 3.921, -2.079], [1.96, 0.0, -2.079], [0.0, 0.0, -0.693], [0.0, 3.921, -0.693], [3.921, 0.0, -0.693], [3.921, 3.921, -0.693], [0.0, 1.96, 0.693], [0.0, 5.881, 0.693], [3.921, 1.96, 0.693], [3.921, 5.881, 0.693], [1.96, 5.881, 2.079], [1.96, 1.96, 2.079], [5.881, 5.881, 2.079], [5.881, 1.96, 2.079], [1.96, 0.0, 3.465], [1.96, 3.921, 3.465], [5.881, 0.0, 3.465], [5.881, 3.921, 3.465], [3.921, 3.921, 4.852], [3.921, 0.0, 4.852], [7.841, 3.921, 4.852], [7.841, 0.0, 4.852], [3.914, 5.902, 6.305], [3.937, 1.949, 6.192], [7.857, 5.87, 6.192], [7.834, 1.981, 6.305], [2.049, 2.01, 7.615], [5.97, 5.931, 7.615], [1.88, 5.883, 7.671], [5.801, 1.963, 7.671], [5.79, 3.989, 8.975], [1.869, 0.068, 8.975], [5.985, 7.84, 9.117], [2.065, 3.92, 9.117], [3.881, 7.21, 10.133], [7.802, 3.289, 10.133], [0.053, 0.863, 10.507], [3.974, 4.784, 10.507], [7.305, 4.775, 11.9], [3.384, 0.854, 11.9], [3.321, 6.383, 12.266], [7.242, 2.463, 12.266], [5.144, 4.446, 12.415], [1.223, 0.526, 12.415], [6.187, 7.431, 12.442], [2.266, 3.51, 12.442], [4.992, 2.234, 12.814], [1.072, 6.155, 12.815], [4.529, 5.748, 14.096], [0.608, 1.828, 14.096], [6.262, 1.536, 14.589], [2.341, 5.457, 14.589], [7.207, 4.487, 14.645], [3.286, 0.566, 14.645], [4.255, 3.504, 14.607], [0.335, 7.425, 14.607], [5.983, 7.189, 15.194], [2.062, 3.268, 15.194], [1.67, 6.776, 16.319], [5.591, 2.856, 16.319], [4.351, 5.532, 16.888], [0.43, 1.611, 16.888], [1.385, 4.595, 16.889], [5.305, 0.674, 16.889], [7.325, 6.518, 16.88], [3.404, 2.597, 16.88], [3.11, 0.395, 17.428], [7.031, 4.316, 17.428], [6.628, 7.834, 18.588], [2.708, 3.913, 18.588], [1.491, 6.592, 19.128], [5.412, 2.671, 19.129], [6.349, 5.639, 19.128], [2.428, 1.718, 19.128], [4.427, 7.539, 19.136], [0.506, 3.618, 19.136], [0.247, 1.432, 19.698], [4.168, 5.352, 19.698], [3.752, 1.036, 20.823], [7.672, 4.956, 20.823]]}}, {"contact_face": "(110)", "contact_strains_percent": [3.0, -1.8], "area_angstrom2": 76.9, "formula": "Ge45Hf18Ni30Si77", "electron_barrier_eV": 0.71, "hole_barrier_eV": 0.32, "interface_energy_J_per_m2": 1.46, "rough_electron_barriers_at_the_semiconductors_upper_and_lower_faces_from_the_field_in_its_middle_eV": [0.81, 0.61], "k_mesh": [6, 2, 1], "largest_force_eV_per_angstrom": 0.065, "relaxation_settled": true, "thickest_mixed_layer_angstrom": 0.0, "contact_atoms": 84, "contact_atoms_over_3.6_angstrom_from_the_semiconductors": 64, "structure_from_the_learned_potential": {"lattice_angstrom": [[3.921, 3.921, 0.0], [-11.762, 7.841, 0.0], [-6.483, 1.683, 39.721]], "species": ["Si", "Si", "Si", "Hf", "Si", "Si", "Si", "Hf", "Hf", "Ni", "Ni", "Ni", "Ni", "Ni", "Ni", "Hf", "Hf", "Si", "Hf", "Si", "Si", "Si", "Si", "Si", "Ge", "Ge", "Ge", "Ge", "Ge", "Si", "Si", "Si", "Si", "Si", "Ge", "Ge", "Ge", "Ge", "Ge", "Si", "Si", "Si", "Si", "Si", "Ge", "Ge", "Ge", "Ge", "Ge", "Si", "Si", "Si", "Si", "Si", "Ge", "Ge", "Ge", "Ge", "Ge", "Si", "Si", "Si", "Si", "Si", "Ge", "Ge", "Ge", "Ge", "Ge", "Si", "Si", "Si", "Si", "Si", "Ge", "Ge", "Ge", "Ge", "Ge", "Si", "Si", "Si", "Si", "Si", "Ge", "Ge", "Ge", "Ge", "Ge", "Si", "Si", "Si", "Si", "Si", "Ge", "Ge", "Ge", "Ge", "Ge", "Si", "Si", "Si", "Si", "Si", "Ge", "Ge", "Ge", "Ge", "Ge", "Si", "Si", "Si", "Si", "Si", "Si", "Si", "Hf", "Hf", "Hf", "Ni", "Ni", "Ni", "Ni", "Ni", "Ni", "Hf", "Si", "Hf", "Hf", "Si", "Si", "Si", "Si", "Si", "Ni", "Ni", "Ni", "Ni", "Ni", "Ni", "Hf", "Hf", "Hf", "Si", "Si", "Si", "Si", "Si", "Si", "Ni", "Ni", "Ni", "Ni", "Ni", "Ni", "Hf", "Hf", "Hf", "Si", "Si", "Si", "Si", "Si", "Si", "Ni", "Ni", "Ni", "Ni", "Ni", "Ni"], "cartesian_positions_angstrom": [[-8.135, 10.713, -15.172], [0.546, 4.781, -15.145], [-9.834, 7.449, -15.169], [0.112, 1.869, -15.181], [-1.677, 4.112, -15.122], [-6.858, 5.481, -15.102], [-4.636, 6.08, -15.092], [-6.374, 8.417, -15.146], [-1.21, 7.056, -15.113], [-3.807, 7.756, -13.852], [-8.878, 9.046, -13.834], [2.067, 3.786, -13.789], [-2.58, 2.489, -13.762], [-8.299, 6.574, -13.742], [-3.196, 5.003, -13.703], [-7.033, 11.112, -12.719], [-0.524, 4.358, -12.654], [1.267, 2.096, -12.601], [-5.767, 5.785, -12.518], [-1.018, 1.472, -12.51], [-5.151, 8.819, -12.442], [-2.485, 6.702, -12.409], [-4.079, 3.428, -12.28], [-7.456, 8.135, -12.262], [-7.798, 9.803, -10.461], [-0.065, 2.574, -10.43], [-0.014, 5.77, -10.357], [-3.817, 6.549, -10.293], [-3.99, 9.046, -10.278], [-5.871, 5.86, -9.128], [1.963, 1.977, -9.14], [-1.965, 1.998, -9.024], [-5.913, 9.737, -8.995], [-1.939, 5.918, -8.943], [-9.819, 7.85, -7.692], [1.997, 3.91, -7.672], [-5.943, 7.795, -7.623], [-5.82, 3.957, -7.608], [-1.972, 3.932, -7.598], [0.01, -0.002, -6.254], [-3.927, 7.84, -6.27], [-7.884, 7.839, -6.243], [0.025, 3.923, -6.259], [-3.907, 3.929, -6.204], [0.0, 1.96, -4.852], [-7.841, 5.881, -4.852], [-7.841, 9.802, -4.852], [0.0, 5.881, -4.852], [-3.921, 5.881, -4.852], [-5.881, 9.802, -3.465], [-1.96, 5.881, -3.465], [-5.881, 5.881, -3.465], [1.96, 1.96, -3.465], [-1.96, 1.96, -3.465], [-9.802, 7.841, -2.079], [-5.881, 3.921, -2.079], [-5.881, 7.841, -2.079], [1.96, 3.921, -2.079], [-1.96, 3.921, -2.079], [-3.921, 7.841, -0.693], [0.0, 3.921, -0.693], [-3.921, 3.921, -0.693], [-7.841, 7.841, -0.693], [0.0, 0.0, -0.693], [-7.841, 5.881, 0.693], [0.0, 5.881, 0.693], [-3.921, 5.881, 0.693], [-7.841, 9.802, 0.693], [0.0, 1.96, 0.693], [-1.96, 5.881, 2.079], [1.96, 1.96, 2.079], [-1.96, 1.96, 2.079], [-5.881, 5.881, 2.079], [-5.881, 9.802, 2.079], [-5.881, 3.921, 3.465], [1.96, 3.921, 3.465], [-1.96, 3.921, 3.465], [-5.881, 7.841, 3.465], [-9.802, 7.841, 3.465], [0.0, 3.921, 4.852], [-7.841, 7.841, 4.852], [0.0, 0.0, 4.852], [-3.921, 3.921, 4.852], [-3.921, 7.841, 4.852], [-0.002, 5.889, 6.27], [-7.814, 9.798, 6.224], [-0.037, 1.971, 6.225], [-3.912, 5.877, 6.245], [-7.84, 5.864, 6.246], [-9.809, 9.799, 7.534], [-5.874, 5.802, 7.63], [-5.87, 9.773, 7.656], [-1.972, 5.912, 7.678], [-1.964, 2.01, 7.686], [1.976, 3.871, 8.939], [-9.792, 7.896, 8.953], [-5.87, 7.738, 8.991], [-1.997, 4.004, 9.117], [-1.954, 7.831, 9.152], [-7.833, 11.724, 10.331], [0.07, 4.002, 10.365], [-7.843, 7.833, 10.359], [-3.984, 7.798, 10.495], [-3.924, 3.946, 10.647], [-0.252, 1.992, 11.584], [-8.584, 5.898, 11.609], [-7.234, 9.792, 11.696], [0.568, 5.838, 11.893], [-4.082, 5.944, 12.105], [-10.033, 9.364, 12.862], [-5.782, 6.429, 13.879], [-0.594, 5.271, 13.943], [-8.071, 5.803, 13.94], [-2.845, 4.61, 14.017], [-11.046, 7.612, 14.102], [2.288, 3.403, 14.129], [-1.227, 2.223, 14.159], [-7.65, 8.755, 14.247], [-2.444, 7.424, 14.27], [-5.026, 8.068, 15.264], [1.469, 1.578, 15.323], [-3.73, 2.988, 15.343], [-4.404, 5.5, 15.437], [-9.504, 6.719, 15.426], [0.732, 4.282, 15.439], [-6.986, 6.143, 16.75], [-0.029, 2.572, 16.705], [-1.786, 4.879, 16.76], [3.453, 3.537, 16.756], [-8.772, 8.434, 16.721], [-2.25, 1.947, 16.732], [-6.536, 9.049, 16.728], [-3.555, 7.142, 16.742], [-5.261, 3.869, 16.75], [-4.397, 5.507, 18.047], [-9.624, 6.792, 18.016], [0.837, 4.205, 18.02], [-5.044, 8.105, 18.064], [1.485, 1.585, 18.029], [-3.742, 2.909, 18.066], [-7.669, 8.763, 19.347], [-1.12, 2.242, 19.337], [-2.44, 7.464, 19.355], [-5.922, 6.483, 19.365], [-11.134, 7.792, 19.342], [-0.678, 5.182, 19.349], [-8.11, 5.826, 19.355], [2.352, 3.211, 19.343], [-2.869, 4.532, 19.362], [-5.06, 8.119, 20.658], [1.492, 1.579, 20.647], [-3.732, 2.893, 20.649], [-9.63, 6.803, 20.67], [0.849, 4.204, 20.66], [-4.394, 5.508, 20.673], [3.449, 3.543, 21.977], [-1.766, 4.863, 21.953], [-7.029, 6.145, 21.972], [-6.584, 9.091, 21.976], [-0.013, 2.57, 21.962], [-5.264, 3.87, 21.958], [-8.773, 8.433, 21.979], [-2.202, 1.916, 21.958], [-3.538, 7.14, 21.968], [-9.639, 6.799, 23.273], [0.86, 4.202, 23.252], [-4.406, 5.506, 23.26], [1.489, 1.583, 23.314], [-3.714, 2.917, 23.265], [-5.072, 8.097, 23.299]]}, "structure_relaxed_in_r2scan": {"lattice_angstrom": [[3.921, 3.921, 0.0], [-11.762, 7.841, 0.0], [-6.46, 1.687, 39.736]], "species": ["Si", "Si", "Si", "Hf", "Si", "Si", "Si", "Hf", "Hf", "Ni", "Ni", "Ni", "Ni", "Ni", "Ni", "Hf", "Hf", "Si", "Hf", "Si", "Si", "Si", "Si", "Si", "Ge", "Ge", "Ge", "Ge", "Ge", "Si", "Si", "Si", "Si", "Si", "Ge", "Ge", "Ge", "Ge", "Ge", "Si", "Si", "Si", "Si", "Si", "Ge", "Ge", "Ge", "Ge", "Ge", "Si", "Si", "Si", "Si", "Si", "Ge", "Ge", "Ge", "Ge", "Ge", "Si", "Si", "Si", "Si", "Si", "Ge", "Ge", "Ge", "Ge", "Ge", "Si", "Si", "Si", "Si", "Si", "Ge", "Ge", "Ge", "Ge", "Ge", "Si", "Si", "Si", "Si", "Si", "Ge", "Ge", "Ge", "Ge", "Ge", "Si", "Si", "Si", "Si", "Si", "Ge", "Ge", "Ge", "Ge", "Ge", "Si", "Si", "Si", "Si", "Si", "Ge", "Ge", "Ge", "Ge", "Ge", "Si", "Si", "Si", "Si", "Si", "Si", "Si", "Hf", "Hf", "Hf", "Ni", "Ni", "Ni", "Ni", "Ni", "Ni", "Hf", "Si", "Hf", "Hf", "Si", "Si", "Si", "Si", "Si", "Ni", "Ni", "Ni", "Ni", "Ni", "Ni", "Hf", "Hf", "Hf", "Si", "Si", "Si", "Si", "Si", "Si", "Ni", "Ni", "Ni", "Ni", "Ni", "Ni", "Hf", "Hf", "Hf", "Si", "Si", "Si", "Si", "Si", "Si", "Ni", "Ni", "Ni", "Ni", "Ni", "Ni"], "cartesian_positions_angstrom": [[-8.166, 10.714, -15.169], [0.532, 4.769, -15.138], [-9.852, 7.462, -15.156], [0.081, 1.872, -15.143], [-1.708, 4.103, -15.12], [-6.875, 5.5, -15.121], [-4.642, 6.083, -15.1], [-6.382, 8.451, -15.1], [-1.236, 7.038, -15.078], [-3.82, 7.776, -13.872], [-8.887, 9.048, -13.783], [2.047, 3.781, -13.774], [-2.625, 2.485, -13.742], [-8.31, 6.593, -13.726], [-3.229, 4.977, -13.685], [-7.054, 11.112, -12.721], [-0.554, 4.326, -12.655], [1.236, 2.106, -12.605], [-5.782, 5.788, -12.558], [-1.044, 1.476, -12.531], [-5.122, 8.821, -12.424], [-2.543, 6.705, -12.416], [-4.12, 3.408, -12.261], [-7.43, 8.151, -12.243], [-7.773, 9.8, -10.439], [-0.013, 2.52, -10.447], [-0.024, 5.79, -10.361], [-3.791, 6.571, -10.257], [-4.002, 9.045, -10.241], [-5.866, 5.866, -9.124], [1.985, 1.967, -9.113], [-1.958, 1.99, -9.04], [-5.91, 9.741, -8.95], [-1.922, 5.91, -8.915], [-9.812, 7.854, -7.669], [2.006, 3.916, -7.668], [-5.929, 7.784, -7.611], [-5.819, 3.965, -7.604], [-1.961, 3.916, -7.601], [0.014, -0.0, -6.246], [-3.918, 7.838, -6.261], [-7.877, 7.835, -6.234], [0.031, 3.922, -6.259], [-3.896, 3.931, -6.203], [0.0, 1.96, -4.852], [-7.841, 5.881, -4.852], [-7.841, 9.802, -4.852], [0.0, 5.881, -4.852], [-3.921, 5.881, -4.852], [-5.881, 9.802, -3.465], [-1.96, 5.881, -3.465], [-5.881, 5.881, -3.465], [1.96, 1.96, -3.465], [-1.96, 1.96, -3.465], [-9.802, 7.841, -2.079], [-5.881, 3.921, -2.079], [-5.881, 7.841, -2.079], [1.96, 3.921, -2.079], [-1.96, 3.921, -2.079], [-3.921, 7.841, -0.693], [0.0, 3.921, -0.693], [-3.921, 3.921, -0.693], [-7.841, 7.841, -0.693], [0.0, 0.0, -0.693], [-7.841, 5.881, 0.693], [0.0, 5.881, 0.693], [-3.921, 5.881, 0.693], [-7.841, 9.802, 0.693], [0.0, 1.96, 0.693], [-1.96, 5.881, 2.079], [1.96, 1.96, 2.079], [-1.96, 1.96, 2.079], [-5.881, 5.881, 2.079], [-5.881, 9.802, 2.079], [-5.881, 3.921, 3.465], [1.96, 3.921, 3.465], [-1.96, 3.921, 3.465], [-5.881, 7.841, 3.465], [-9.802, 7.841, 3.465], [0.0, 3.921, 4.852], [-7.841, 7.841, 4.852], [0.0, 0.0, 4.852], [-3.921, 3.921, 4.852], [-3.921, 7.841, 4.852], [-0.006, 5.888, 6.269], [-7.811, 9.797, 6.225], [-0.039, 1.971, 6.223], [-3.92, 5.876, 6.241], [-7.844, 5.866, 6.244], [-9.809, 9.8, 7.522], [-5.882, 5.812, 7.624], [-5.867, 9.777, 7.655], [-1.982, 5.906, 7.66], [-1.965, 2.001, 7.679], [1.974, 3.867, 8.928], [-9.8, 7.901, 8.946], [-5.88, 7.741, 8.993], [-1.996, 4.001, 9.095], [-1.964, 7.825, 9.126], [-7.843, 11.727, 10.32], [0.066, 4.0, 10.344], [-7.854, 7.854, 10.354], [-3.977, 7.808, 10.482], [-3.945, 3.93, 10.598], [-0.265, 1.996, 11.568], [-8.594, 5.91, 11.591], [-7.224, 9.808, 11.676], [0.538, 5.846, 11.86], [-4.093, 5.908, 12.084], [-10.067, 9.37, 12.851], [-5.78, 6.42, 13.877], [-0.588, 5.281, 13.93], [-8.077, 5.826, 13.93], [-2.853, 4.624, 13.979], [-11.059, 7.608, 14.081], [2.293, 3.39, 14.13], [-1.213, 2.211, 14.171], [-7.63, 8.747, 14.254], [-2.445, 7.427, 14.298], [-5.025, 8.077, 15.248], [1.459, 1.574, 15.281], [-3.726, 3.008, 15.32], [-4.404, 5.504, 15.451], [-9.511, 6.726, 15.418], [0.734, 4.296, 15.423], [-6.977, 6.144, 16.732], [-0.008, 2.569, 16.7], [-1.772, 4.905, 16.719], [3.462, 3.532, 16.747], [-8.79, 8.456, 16.712], [-2.249, 1.963, 16.724], [-6.536, 9.059, 16.726], [-3.555, 7.16, 16.741], [-5.247, 3.87, 16.758], [-4.387, 5.52, 18.043], [-9.617, 6.797, 18.017], [0.848, 4.216, 18.014], [-5.048, 8.115, 18.065], [1.481, 1.592, 18.046], [-3.734, 2.912, 18.07], [-7.667, 8.76, 19.36], [-1.108, 2.257, 19.35], [-2.437, 7.473, 19.37], [-5.914, 6.489, 19.36], [-11.124, 7.797, 19.343], [-0.665, 5.186, 19.348], [-8.111, 5.832, 19.355], [2.347, 3.216, 19.345], [-2.864, 4.54, 19.355], [-5.054, 8.122, 20.658], [1.493, 1.586, 20.672], [-3.726, 2.902, 20.645], [-9.63, 6.804, 20.679], [0.856, 4.216, 20.674], [-4.393, 5.511, 20.664], [3.456, 3.549, 21.979], [-1.768, 4.87, 21.959], [-7.019, 6.147, 21.979], [-6.573, 9.086, 21.989], [-0.003, 2.586, 21.987], [-5.25, 3.874, 21.972], [-8.774, 8.434, 21.993], [-2.201, 1.936, 21.973], [-3.544, 7.142, 21.982], [-9.636, 6.795, 23.278], [0.86, 4.229, 23.266], [-4.405, 5.507, 23.264], [1.495, 1.593, 23.326], [-3.715, 2.922, 23.285], [-5.073, 8.091, 23.314]]}}, {"contact_face": "(110)", "contact_strains_percent": [5.3, -4.0], "area_angstrom2": 76.9, "formula": "Ge46Hf18Ni30Si78", "electron_barrier_eV": 0.75, "hole_barrier_eV": 0.29, "interface_energy_J_per_m2": 1.36, "k_mesh": [6, 2, 1], "largest_force_eV_per_angstrom": 0.048, "relaxation_settled": true, "thickest_mixed_layer_angstrom": 0.0, "contact_atoms": 84, "contact_atoms_over_3.6_angstrom_from_the_semiconductors": 63, "structure_from_the_learned_potential": {"lattice_angstrom": [[3.921, 3.921, 0.0], [-11.762, 7.841, 0.0], [-3.334, 3.742, 40.279]], "species": ["Hf", "Si", "Si", "Si", "Si", "Hf", "Hf", "Si", "Si", "Ni", "Ni", "Ni", "Ni", "Ni", "Ni", "Hf", "Hf", "Hf", "Si", "Si", "Si", "Si", "Si", "Si", "Si", "Ge", "Ge", "Ge", "Ge", "Ge", "Ge", "Si", "Si", "Si", "Si", "Si", "Ge", "Ge", "Ge", "Ge", "Ge", "Si", "Si", "Si", "Si", "Si", "Ge", "Ge", "Ge", "Ge", "Ge", "Si", "Si", "Si", "Si", "Si", "Ge", "Ge", "Ge", "Ge", "Ge", "Si", "Si", "Si", "Si", "Si", "Ge", "Ge", "Ge", "Ge", "Ge", "Si", "Si", "Si", "Si", "Si", "Ge", "Ge", "Ge", "Ge", "Ge", "Si", "Si", "Si", "Si", "Si", "Ge", "Ge", "Ge", "Ge", "Ge", "Si", "Si", "Si", "Si", "Si", "Ge", "Ge", "Ge", "Ge", "Ge", "Si", "Si", "Si", "Si", "Si", "Ge", "Ge", "Ge", "Ge", "Ge", "Si", "Si", "Si", "Si", "Si", "Si", "Si", "Hf", "Hf", "Hf", "Ni", "Ni", "Ni", "Ni", "Ni", "Ni", "Hf", "Si", "Si", "Hf", "Si", "Hf", "Si", "Si", "Si", "Ni", "Ni", "Ni", "Ni", "Ni", "Ni", "Hf", "Hf", "Hf", "Si", "Si", "Si", "Si", "Si", "Si", "Ni", "Ni", "Ni", "Ni", "Ni", "Ni", "Hf", "Hf", "Hf", "Si", "Si", "Si", "Si", "Si", "Si", "Ni", "Ni", "Ni", "Ni", "Ni", "Ni"], "cartesian_positions_angstrom": [[1.922, 3.985, -15.682], [-0.825, 2.856, -15.685], [0.76, 1.183, -15.674], [-0.566, 6.472, -15.634], [-7.345, 9.344, -15.595], [-3.301, 5.338, -15.601], [-8.528, 6.545, -15.568], [-5.744, 7.68, -15.493], [-6.091, 4.203, -15.497], [-2.65, 2.756, -14.374], [-9.189, 9.129, -14.349], [-0.689, 4.657, -14.266], [-7.208, 11.158, -14.204], [-3.955, 7.895, -14.101], [-5.92, 5.939, -13.982], [-0.043, 2.023, -13.214], [-1.258, 7.208, -13.085], [-6.635, 8.572, -13.066], [2.59, 3.07, -13.054], [1.225, 4.925, -13.049], [-2.555, 4.421, -12.925], [-9.269, 7.496, -12.854], [-4.095, 6.146, -12.649], [-7.744, 5.724, -12.644], [-7.349, 11.423, -11.644], [-0.597, 4.248, -11.559], [-0.131, 6.392, -10.477], [-7.7, 9.359, -10.473], [0.024, 1.864, -10.461], [-3.959, 6.603, -10.28], [-7.803, 5.221, -10.28], [-2.023, 1.997, -9.145], [-9.722, 9.745, -9.133], [-5.879, 5.896, -8.991], [-1.992, 6.008, -8.996], [-5.845, 9.703, -8.99], [1.952, 3.917, -7.738], [-1.958, 3.947, -7.695], [-9.795, 7.819, -7.674], [-5.839, 3.968, -7.548], [-5.921, 7.816, -7.548], [-0.013, 0.004, -6.288], [-3.921, 7.844, -6.219], [-7.881, 7.84, -6.217], [0.005, 3.917, -6.286], [-3.873, 3.923, -6.226], [0.0, 1.96, -4.852], [-7.841, 5.881, -4.852], [-7.841, 9.802, -4.852], [0.0, 5.881, -4.852], [-3.921, 5.881, -4.852], [-5.881, 9.802, -3.465], [-1.96, 5.881, -3.465], [-5.881, 5.881, -3.465], [1.96, 1.96, -3.465], [-1.96, 1.96, -3.465], [-9.802, 7.841, -2.079], [-5.881, 3.921, -2.079], [-5.881, 7.841, -2.079], [1.96, 3.921, -2.079], [-1.96, 3.921, -2.079], [-3.921, 7.841, -0.693], [0.0, 3.921, -0.693], [-3.921, 3.921, -0.693], [-7.841, 7.841, -0.693], [0.0, 0.0, -0.693], [-7.841, 5.881, 0.693], [0.0, 5.881, 0.693], [-3.921, 5.881, 0.693], [-7.841, 9.802, 0.693], [0.0, 1.96, 0.693], [-1.96, 5.881, 2.079], [1.96, 1.96, 2.079], [-1.96, 1.96, 2.079], [-5.881, 5.881, 2.079], [-5.881, 9.802, 2.079], [-5.881, 3.921, 3.465], [1.96, 3.921, 3.465], [-1.96, 3.921, 3.465], [-5.881, 7.841, 3.465], [-9.802, 7.841, 3.465], [0.0, 3.921, 4.852], [-7.841, 7.841, 4.852], [0.0, 0.0, 4.852], [-3.921, 3.921, 4.852], [-3.921, 7.841, 4.852], [-0.001, 5.868, 6.263], [-7.86, 9.816, 6.23], [-0.017, 1.968, 6.264], [-3.913, 5.865, 6.237], [-7.808, 5.883, 6.226], [-5.869, 9.846, 7.557], [-5.857, 5.838, 7.642], [1.951, 2.008, 7.65], [-1.975, 5.824, 7.651], [-1.977, 1.973, 7.692], [-5.847, 7.89, 8.897], [-9.767, 7.859, 8.979], [-1.971, 7.755, 9.04], [1.95, 3.945, 9.109], [-2.039, 3.91, 9.139], [-7.755, 7.847, 10.301], [-3.966, 7.838, 10.386], [-11.68, 7.815, 10.416], [-0.059, 3.92, 10.509], [-4.042, 3.858, 10.592], [-7.259, 5.904, 11.622], [-7.402, 9.745, 11.705], [-4.719, 5.929, 11.696], [0.003, 1.899, 11.818], [-0.417, 5.776, 12.058], [-9.502, 9.714, 12.866], [-2.259, 4.996, 13.953], [-7.722, 6.214, 13.958], [-4.106, 6.497, 13.986], [0.918, 5.408, 14.054], [2.633, 3.828, 14.162], [-9.493, 7.737, 14.147], [-5.229, 3.759, 14.322], [-6.672, 9.034, 14.307], [-0.168, 2.566, 14.407], [-4.014, 8.341, 15.303], [-2.686, 3.249, 15.395], [-9.286, 9.694, 15.366], [-5.926, 6.399, 15.357], [-11.271, 7.721, 15.488], [-0.74, 5.112, 15.58], [-3.347, 5.771, 16.774], [-6.159, 4.617, 16.738], [-5.803, 8.208, 16.749], [-8.59, 7.062, 16.799], [-7.469, 9.812, 16.789], [1.83, 4.464, 16.852], [0.707, 1.686, 16.829], [-4.484, 3.036, 16.821], [-0.932, 3.304, 16.893], [-11.214, 7.699, 18.107], [-5.985, 6.411, 18.061], [-0.738, 5.147, 18.152], [-9.248, 9.678, 18.112], [-4.018, 8.385, 18.063], [-2.728, 3.15, 18.159], [-6.641, 9.031, 19.41], [-5.339, 3.822, 19.409], [-0.087, 2.477, 19.461], [1.07, 5.252, 19.467], [-9.406, 7.872, 19.421], [-4.185, 6.583, 19.391], [2.671, 3.634, 19.444], [-7.787, 6.267, 19.4], [-2.569, 4.979, 19.431], [-9.25, 9.668, 20.756], [-4.035, 8.385, 20.711], [-2.696, 3.159, 20.748], [-11.202, 7.722, 20.748], [-5.987, 6.439, 20.718], [-0.757, 5.091, 20.751], [-8.618, 7.095, 22.056], [-3.375, 5.77, 22.016], [1.885, 4.424, 22.083], [-0.89, 3.28, 22.071], [-7.455, 9.859, 22.076], [-6.136, 4.618, 22.013], [0.717, 1.663, 22.091], [-5.841, 8.249, 22.036], [-4.528, 3.002, 22.027], [-11.212, 7.718, 23.451], [-6.002, 6.432, 23.33], [-0.725, 5.106, 23.349], [-9.246, 9.684, 23.414], [-4.024, 8.417, 23.328], [-2.716, 3.106, 23.348]]}, "structure_relaxed_in_r2scan": {"lattice_angstrom": [[3.921, 3.921, 0.0], [-11.762, 7.841, 0.0], [-3.337, 3.749, 40.305]], "species": ["Hf", "Si", "Si", "Si", "Si", "Hf", "Hf", "Si", "Si", "Ni", "Ni", "Ni", "Ni", "Ni", "Ni", "Hf", "Hf", "Hf", "Si", "Si", "Si", "Si", "Si", "Si", "Si", "Ge", "Ge", "Ge", "Ge", "Ge", "Ge", "Si", "Si", "Si", "Si", "Si", "Ge", "Ge", "Ge", "Ge", "Ge", "Si", "Si", "Si", "Si", "Si", "Ge", "Ge", "Ge", "Ge", "Ge", "Si", "Si", "Si", "Si", "Si", "Ge", "Ge", "Ge", "Ge", "Ge", "Si", "Si", "Si", "Si", "Si", "Ge", "Ge", "Ge", "Ge", "Ge", "Si", "Si", "Si", "Si", "Si", "Ge", "Ge", "Ge", "Ge", "Ge", "Si", "Si", "Si", "Si", "Si", "Ge", "Ge", "Ge", "Ge", "Ge", "Si", "Si", "Si", "Si", "Si", "Ge", "Ge", "Ge", "Ge", "Ge", "Si", "Si", "Si", "Si", "Si", "Ge", "Ge", "Ge", "Ge", "Ge", "Si", "Si", "Si", "Si", "Si", "Si", "Si", "Hf", "Hf", "Hf", "Ni", "Ni", "Ni", "Ni", "Ni", "Ni", "Hf", "Si", "Si", "Hf", "Si", "Hf", "Si", "Si", "Si", "Ni", "Ni", "Ni", "Ni", "Ni", "Ni", "Hf", "Hf", "Hf", "Si", "Si", "Si", "Si", "Si", "Si", "Ni", "Ni", "Ni", "Ni", "Ni", "Ni", "Hf", "Hf", "Hf", "Si", "Si", "Si", "Si", "Si", "Si", "Ni", "Ni", "Ni", "Ni", "Ni", "Ni"], "cartesian_positions_angstrom": [[1.922, 3.966, -15.694], [-0.835, 2.847, -15.686], [0.772, 1.163, -15.674], [-0.559, 6.442, -15.632], [-7.349, 9.365, -15.594], [-3.284, 5.317, -15.588], [-8.541, 6.546, -15.551], [-5.752, 7.688, -15.496], [-6.08, 4.182, -15.506], [-2.653, 2.757, -14.342], [-9.181, 9.098, -14.328], [-0.717, 4.64, -14.252], [-7.189, 11.162, -14.171], [-3.95, 7.888, -14.107], [-5.915, 5.931, -13.988], [-0.047, 2.012, -13.243], [-1.248, 7.214, -13.089], [-6.637, 8.558, -13.069], [2.607, 3.064, -13.056], [1.211, 4.876, -13.067], [-2.548, 4.4, -12.87], [-9.252, 7.479, -12.817], [-4.088, 6.133, -12.655], [-7.732, 5.713, -12.647], [-7.336, 11.454, -11.641], [-0.582, 4.235, -11.532], [-0.139, 6.384, -10.455], [-7.698, 9.398, -10.465], [0.013, 1.877, -10.432], [-3.952, 6.593, -10.27], [-7.807, 5.214, -10.268], [-2.034, 2.0, -9.128], [-9.718, 9.754, -9.122], [-5.878, 5.894, -8.981], [-1.99, 5.994, -8.979], [-5.847, 9.722, -8.982], [1.952, 3.919, -7.724], [-1.959, 3.947, -7.678], [-9.791, 7.825, -7.664], [-5.846, 3.965, -7.543], [-5.922, 7.821, -7.55], [-0.01, 0.005, -6.284], [-3.924, 7.845, -6.216], [-7.879, 7.842, -6.21], [0.006, 3.917, -6.279], [-3.877, 3.921, -6.217], [0.0, 1.96, -4.852], [-7.841, 5.881, -4.852], [-7.841, 9.802, -4.852], [0.0, 5.881, -4.852], [-3.921, 5.881, -4.852], [-5.881, 9.802, -3.465], [-1.96, 5.881, -3.465], [-5.881, 5.881, -3.465], [1.96, 1.96, -3.465], [-1.96, 1.96, -3.465], [-9.802, 7.841, -2.079], [-5.881, 3.921, -2.079], [-5.881, 7.841, -2.079], [1.96, 3.921, -2.079], [-1.96, 3.921, -2.079], [-3.921, 7.841, -0.693], [0.0, 3.921, -0.693], [-3.921, 3.921, -0.693], [-7.841, 7.841, -0.693], [0.0, 0.0, -0.693], [-7.841, 5.881, 0.693], [0.0, 5.881, 0.693], [-3.921, 5.881, 0.693], [-7.841, 9.802, 0.693], [0.0, 1.96, 0.693], [-1.96, 5.881, 2.079], [1.96, 1.96, 2.079], [-1.96, 1.96, 2.079], [-5.881, 5.881, 2.079], [-5.881, 9.802, 2.079], [-5.881, 3.921, 3.465], [1.96, 3.921, 3.465], [-1.96, 3.921, 3.465], [-5.881, 7.841, 3.465], [-9.802, 7.841, 3.465], [0.0, 3.921, 4.852], [-7.841, 7.841, 4.852], [0.0, 0.0, 4.852], [-3.921, 3.921, 4.852], [-3.921, 7.841, 4.852], [0.002, 5.868, 6.258], [-7.86, 9.816, 6.226], [-0.013, 1.971, 6.258], [-3.918, 5.866, 6.237], [-7.812, 5.883, 6.224], [-5.873, 9.849, 7.549], [-5.863, 5.844, 7.636], [1.954, 2.005, 7.642], [-1.972, 5.828, 7.638], [-1.97, 1.967, 7.678], [-5.856, 7.89, 8.89], [-9.78, 7.86, 8.965], [-1.973, 7.762, 9.032], [1.959, 3.946, 9.094], [-2.022, 3.911, 9.11], [-7.774, 7.857, 10.279], [-3.972, 7.85, 10.37], [-11.684, 7.815, 10.412], [-0.05, 3.93, 10.491], [-4.017, 3.868, 10.555], [-7.256, 5.914, 11.598], [-7.399, 9.741, 11.692], [-4.711, 5.928, 11.677], [-0.006, 1.917, 11.803], [-0.414, 5.798, 12.035], [-9.507, 9.719, 12.838], [-2.284, 4.951, 13.965], [-7.725, 6.233, 13.939], [-4.099, 6.48, 13.982], [0.898, 5.378, 14.046], [2.623, 3.821, 14.146], [-9.494, 7.743, 14.11], [-5.202, 3.74, 14.292], [-6.68, 9.049, 14.302], [-0.156, 2.563, 14.422], [-4.028, 8.347, 15.258], [-2.674, 3.206, 15.392], [-9.286, 9.685, 15.33], [-5.933, 6.409, 15.34], [-11.265, 7.715, 15.459], [-0.751, 5.101, 15.578], [-3.35, 5.762, 16.745], [-6.171, 4.614, 16.704], [-5.806, 8.211, 16.738], [-8.591, 7.055, 16.778], [-7.487, 9.815, 16.782], [1.837, 4.461, 16.845], [0.729, 1.671, 16.825], [-4.486, 3.04, 16.799], [-0.925, 3.291, 16.901], [-11.218, 7.692, 18.114], [-5.989, 6.404, 18.044], [-0.737, 5.152, 18.145], [-9.243, 9.674, 18.134], [-4.016, 8.382, 18.05], [-2.737, 3.138, 18.16], [-6.637, 9.032, 19.429], [-5.337, 3.824, 19.397], [-0.09, 2.467, 19.483], [1.07, 5.244, 19.466], [-9.41, 7.869, 19.431], [-4.188, 6.582, 19.375], [2.676, 3.626, 19.462], [-7.787, 6.261, 19.39], [-2.571, 4.972, 19.417], [-9.252, 9.661, 20.783], [-4.044, 8.378, 20.706], [-2.691, 3.158, 20.744], [-11.2, 7.719, 20.775], [-5.987, 6.436, 20.712], [-0.763, 5.085, 20.745], [-8.6, 7.081, 22.061], [-3.377, 5.767, 22.004], [1.866, 4.432, 22.096], [-0.891, 3.284, 22.086], [-7.452, 9.85, 22.102], [-6.143, 4.614, 22.012], [0.717, 1.66, 22.122], [-5.839, 8.232, 22.052], [-4.529, 2.998, 22.022], [-11.214, 7.712, 23.479], [-6.007, 6.412, 23.343], [-0.723, 5.116, 23.356], [-9.245, 9.686, 23.444], [-4.023, 8.41, 23.335], [-2.726, 3.109, 23.344]]}}], "notes_on_the_results": {"notes": ["the search could add or remove atoms at the chemical potentials given, as if from a reservoir, and the interface energy includes what that gained; had the two crystals been their only source, with pure elements left over, the same cells would give 1.80 J/m², or less if those elements reacted in turn"]}, "run_times": ["structure search with the learned potential PET-MAD, 7 runs (128 to 196 atoms): 651 to 1,128 s each on 16 vCPUs (AMD EPYC).", "r²SCAN relaxation in our DFT code, 4 runs (128 to 172 atoms): 89 to 513 s each on 16 vCPUs (AMD EPYC, Intel Xeon).", "r²SCAN single point in our DFT code (132 atoms): 933 s on 16 vCPUs (AMD EPYC).", "r²SCAN single point in our DFT code, 3 runs (128 to 172 atoms): 228 to 373 s each on 16 vCPUs (AMD EPYC, Intel Xeon)."]}